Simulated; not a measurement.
{"formula": "KMnF3", "space_group": "Pnma", "property": "magnetic ground state among collinear orders", "method": {"name": "r²SCAN+U (U = 1.7 eV on Mn)", "program": "dft", "known_error": "On oxides and halides with a U in our tests, it told rightly whether a magnet has a net moment or is an antiferromagnet in 158 of 184, missed measured ordered moments by 0.3 μB on average, and gave an order to 10 of 11 that really have none. Its competing phases and elements may have used any of our builds. Put on one zero, their energies agreed within 0.13 meV per atom in nine of ten, but about one magnetic run in fifty ended in another state."}, "notes": ["The moments are spins alone, and a site's is that within a sphere whose radius is about 0.4 of its atom's shortest bond.", "In our tests on five chlorides and bromides, the gap in r²SCAN with a U was up to 1.5 eV too narrow. We have tested no fluoride, whose gap may be several eV too narrow."], "caution": "Some of these results are doubtful; see the notes after them.", "values": {"magnetic_order": "antiferromagnetic", "kind_of_order_is_decided_in_this_method": true, "net_moment_μB_per_formula_unit": 0.0, "site_moments_μB": {"Mn": [4.24, -4.24]}, "list_of_orders": [{"order": "the ground state's order (spins opposed in all of the Mn–Mn pairs at 4.18 Å and none at 5.92 Å)", "energy_meV_per_magnetic_atom": -30}, {"order": "spins opposed in 5/6 of the Mn–Mn pairs at 4.18 Å and 1/3 at 5.92 Å", "energy_meV_per_magnetic_atom": -25}, {"order": "spins opposed in 2/3 of the Mn–Mn pairs at 4.18 Å and 2/3 at 5.92 Å", "energy_meV_per_magnetic_atom": -21}, {"order": "spins opposed in 2/3 of the Mn–Mn pairs at 4.18 Å and half at 5.92 Å", "energy_meV_per_magnetic_atom": -21}, {"order": "parallel spins", "energy_meV_per_magnetic_atom": 0}]}, "structure": {"cell": {"a": 5.898, "b": 8.363, "c": 5.916}, "sites": [["K", "4c", 0.0125, 0.25, 0.4984], ["Mn", "4a", 0, 0, 0], ["F", "4c", 0.4958, 0.25, 0.5393], ["F", "8d", 0.2271, 0.5201, 0.7272]], "relaxed_in": "r²SCAN+U (U = 1.7 eV on Mn)", "starting_structure": "a calculated one from the Materials Project"}, "measured": ["The measured magnetic order is antiferromagnetic, in a G-type pattern (quoted by Bernal et al., arXiv:2006.12891, 2020).", "The measured ordered moment of its Mn atoms is 4.8 ± 0.2 μB, at 10 K, by neutron diffraction, on a powder (Knight et al., Journal of Alloys and Compounds, 2020).", "A real order can be non-collinear, or repeat over a longer distance than any of the few arrangements that are calculated.", "An ordered moment that is measured by neutrons includes the orbital part, and in an antiferromagnet is lowered by zero-point fluctuations of the spins, while a calculated one is the spin within a sphere."], "ground_state": {"method": "r²SCAN+U", "program": "dft", "energy_above_hull_meV_per_atom": 0}, "notes_on_the_results": {"notes": ["By their coarse meshes of k-points, the list's energies can be several meV off.", "The crystal's relaxation began in space group P2_1/m with 20 atoms in the primitive cell, and ended within 0.03 Å of the higher symmetry of space group Pnma.", "Spins are opposed in all of the Mn–Mn pairs at 4.18 Å and in none at 5.91 Å. The spins form alternating (110) layers, 2.4 Å apart. The pairs that F bridges at over 140° are Mn–F–Mn at 4.18 Å (166 to 167°), all opposed.", "This is the lowest state found from 17 collinear starts. The list's distances and energies, per Mn, are from rougher runs with fewer k-points, on the structure relaxed from parallel spins. With the two compared states relaxed and with the full k-points, this state lies 31 meV per Mn below parallel spins. The list leaves out further states, from −15.7 up."]}}